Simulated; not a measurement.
{"formula": "LaTaO4", "space_group": "P2_1/c", "property": "band gap under pressure", "method": {"name": "r²SCAN, from cells of slightly less and more volume with the shape and atoms relaxed, at 0 K", "program": "dft", "known_error": "In our tests of r²SCAN on nine mostly stiff crystals without moments, the gap's dE/d ln V was on average 1.0 eV from the measured one and its dE/dP 7 meV per GPa, though a soft crystal's error per GPa can be many times that."}, "notes": ["The slopes leave out spin–orbit coupling, which can change them.", "The remaining notes are on the crystal's structure and ground state.", "A crystal with this formula and space group has been made, but this one began from another, predicted structure, and needn't have the same arrangement of atoms.", "In a wide-gap oxide of Ti, V, Nb, Ta, Mo or W, the gap in r²SCAN is typically 0 to 15% below the measured edge of absorption, by our tests."], "caution": "Some of these results are doubtful; see the notes after them.", "values": {"gap_slope_with_pressure_meV_per_GPa": null, "gap_slope_with_log_volume_eV": null, "least_direct_gap_slope_with_log_volume_eV": null, "hydrostatic_bulk_modulus_GPa": null}, "structure": {"cell": {"a": 5.831, "b": 5.217, "c": 5.747, "beta": 104.73}, "sites": [["La", "2a", 0, 0, 0], ["Ta", "2d", 0.5, 0, 0.5], ["O", "4e", 0.1806, 0.1347, 0.3989], ["O", "4e", 0.3918, 0.7428, 0.7184]], "relaxed_in": "r²SCAN", "starting_structure": "a calculated one from the Alexandria database"}, "ground_state": {"method": "r²SCAN", "program": "dft", "energy_above_hull_meV_per_atom": 110, "band_gap_eV": 3.28, "band_gap_with_spin_orbit_eV": 3.26, "magnetic_order": "none"}, "notes_on_the_results": {"notes": ["Under pressure the structure rearranges, with atoms moving by up to 0.13 Å, so the numbers that follow may be far off, and don't count as results. With 2% less and more volume (steps of 0.02 in ln V), and the shape and atoms relaxed, the pressure changes by +1.31 and −2.65 GPa, which is a bulk modulus of 99.1 GPa. Each 1% of volume changes a by 0.97%, b by −0.24% and c by 0.61%, and the angles too. The r²SCAN gap changes by +109 meV when squeezed and by −69 meV when stretched. Those make no single slope. The squeezed side alone gives a dE/d ln V of −5.43 eV and the stretched side −3.47, and neither counts as a result. The least direct gap changes by +102 meV when squeezed and by −65 meV when stretched. Those make no single slope. The squeezed side alone gives a dE/d ln V of −5.08 eV and the stretched side −3.26, and neither counts as a result.", "The remaining notes are on the crystal's structure and ground state.", "The crystal lies 110 meV per atom above another structure of this formula, a measured one (COD 1528966) in space group P2_1/c too but with its atoms arranged differently."]}, "run_times": {"this_property": ["r²SCAN relaxation in a fixed cell, 9 runs (12 atoms, 240 k-points): from 12 s (1 step) to 37 s (4 steps) on 16 vCPUs (Intel Xeon), summing to 3.2 min.", "r²SCAN single point with band energies, 3 runs (12 atoms, 60 k-points): from 20 s (bands at 53 k-points) to 23 s (bands at 73 k-points) on 4 vCPUs (Intel Xeon), summing to 66 s.", "Together these used 56 vCPU-minutes."]}}